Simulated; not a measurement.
{"formula": "Ba2Ti6O13", "space_group": "C2/m", "property": "electronic permittivity and Born charges", "method": {"name": "HSE06 perturbation theory, with the ions held, on the structure from r²SCAN+U (U = 1.4 eV on Ti), in its magnetic order and averaged over that order's domains", "program": "dft", "known_error": "In our tests of HSE06 on 15 magnetic insulators, beside four in which it gave no value or didn't finish, the electronic permittivity was typically 6% from the measured one, and no crystal's mean error was much over 10%, except in two compounds of Eu, whose values were 20 and 51% too high."}, "notes": ["The indices and the reflectance, at normal incidence, hold well below the gap and above the vibrations, and the polarisability is by Clausius and Mossotti's relation. A single permittivity is a mean over directions, and the single index and the reflectance follow from the mean electronic permittivity. The principal indices are listed lowest first, and the birefringence is their spread.", "Tensors have x along a and y in the plane of a and b, and a Born tensor is that of the atom at its site's listed position, with a row for each direction of the field. An element's sites are numbered in the structure's order.", "The structure's stability wasn't tested in HSE06.", "The remaining notes are on the crystal's structure and ground state.", "A non-collinear magnetic order, of which none was calculated, may be lower.", "r²SCAN+U can choose the wrong magnetic order, or give one to a crystal that really has none.", "A U can give moments to a compound with one d electron that really has none, as it does the metal SrVO₃, and VO₂, whose ions really pair."], "caution": "Some of these results are doubtful; see the notes after them.", "structure": {"cell": {"a": 15.177, "b": 3.954, "c": 9.086, "beta": 98.39}, "sites": [["Ba", "4i", 0.4491, 0, 0.2246], ["Ti", "4i", 0.1206, 0, 0.0991], ["Ti", "4i", 0.1688, 0, 0.4435], ["Ti", "4i", 0.2472, 0, 0.7787], ["O", "2a", 0, 0, 0], ["O", "4i", 0.0709, 0, 0.3011], ["O", "4i", 0.13, 0, 0.6202], ["O", "4i", 0.1697, 0, 0.9201], ["O", "4i", 0.2357, 0, 0.2461], ["O", "4i", 0.2996, 0, 0.57], ["O", "4i", 0.3754, 0, 0.8896]], "relaxed_in": "r²SCAN+U (U = 1.4 eV on Ti)", "starting_structure": "a calculated one from the Materials Project"}, "values": {"electronic_permittivity": 6.14, "refractive_index": 2.48, "principal_refractive_indices": [2.154, 2.517, 2.726], "birefringence": 0.572, "reflectance_below_the_gap": 0.18, "electronic_polarisability_Å3_per_formula_unit": 40.7, "electronic_permittivity_tensor": [[5.53, 0, 0.85], [0, 7.43, 0], [0.85, 0, 5.45]], "born_charges_e": [{"site": "Ba", "mean": 3.07, "tensor": [[3.7, 0, -0.02], [0, 2.97, 0], [0.2, 0, 2.52]]}, {"site": "Ti1", "mean": 6.77, "tensor": [[6.52, 0, 0.31], [0, 7.85, 0], [0.71, 0, 5.93]]}, {"site": "Ti2", "mean": 4.77, "tensor": [[2.73, 0, 1.33], [0, 4.66, 0], [0.15, 0, 6.9]]}, {"site": "Ti3", "mean": 2.64, "tensor": [[2.68, 0, -1.57], [0, 1.38, 0], [-1.47, 0, 3.85]]}, {"site": "O1", "mean": -3.9, "tensor": [[-6.7, 0, -2.54], [0, -1.96, 0], [-2.53, 0, -3.04]]}, {"site": "O2", "mean": -2.63, "tensor": [[-2.65, 0, -0.82], [0, -1.56, 0], [-1.01, 0, -3.66]]}, {"site": "O3", "mean": -2.58, "tensor": [[-2.08, 0, -0.17], [0, -1.2, 0], [0.63, 0, -4.46]]}, {"site": "O4", "mean": -3.0, "tensor": [[-3.81, 0, 2.62], [0, -1.53, 0], [1.61, 0, -3.67]]}, {"site": "O5", "mean": -2.13, "tensor": [[-0.63, 0, 0.3], [0, -3.74, 0], [0.67, 0, -2.01]]}, {"site": "O6", "mean": -2.54, "tensor": [[-1.35, 0, -0.5], [0, -3.88, 0], [0.01, 0, -2.38]]}, {"site": "O7", "mean": -2.42, "tensor": [[-1.77, 0, -0.22], [0, -3.98, 0], [-0.25, 0, -1.51]]}]}, "ground_state": {"method": "r²SCAN+U", "program": "dft", "energy_above_hull_meV_per_atom": 0, "magnetic_order": "antiferromagnetic"}, "notes_on_the_results": {"notes": ["The field's k-mesh was a little too coarse. So HSE06's response is corrected by half of the change that PBEsol+U shows from that mesh to a converged one, since HSE06's electronic permittivity changed by about that share in our tests. Uncorrected, the mean electronic permittivity is 6.12.", "Where the gap without exact exchange is narrow or closed, as it is here, HSE06's electronic permittivity can be far off."]}, "run_times": {"this_property": ["HSE06 single point (42 atoms, 18 k-points, spin-polarised): 22 min on 16 vCPUs (AMD EPYC).", "HSE06 DFPT permittivity and Born charges with their ground state (42 atoms, 18 k-points, spin-polarised): 2.3 h on 32 vCPUs (AMD EPYC).", "PBEsol+U single point, 3 runs (42 atoms, spin-polarised): from 20 s (18 k-points) to 54 s (80 k-points) on 16 vCPUs (AMD EPYC), summing to 94 s.", "PBEsol+U search for the lowest filling of the orbitals (42 atoms, 8 k-points, spin-polarised, light settings): 52 s on 16 vCPUs (AMD EPYC).", "PBEsol+U single point with band energies, 2 runs (42 atoms, 80 k-points, spin-polarised): 3.8 min (bands at 98 k-points) and 9.8 min (bands at 107 k-points) on 16 vCPUs (AMD EPYC).", "PBEsol+U DFPT permittivity and Born charges with their ground state (42 atoms, 18 k-points, spin-polarised): 12 min on 16 vCPUs (AMD EPYC).", "PBEsol+U DFPT permittivity and Born charges with their ground state (42 atoms, 48 k-points, 4×4×4 k-mesh for the field's response in a reduced basis, spin-polarised): 12 min on 32 vCPUs (AMD EPYC).", "Together these used 92 vCPU-hours."]}}